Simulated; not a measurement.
{"formula": "LaFeO4", "space_group": "I4_1/amd", "property": "orbital make-up of the electronic states", "method": {"name": "r²SCAN+U (U = 2.5 eV on Fe), with Löwdin's projections of the states", "program": "our DFT code", "known_error": "In our tests on eleven compounds of Cr to Ni, VASP's U, which acts on other orbitals than our DFT code's, gave the d states 1 to 9 points more of the valence edge, in one made the lowest empty state another band's, and moved the d states' centre up by up to 0.4 eV and the anion's p down by up to 0.6 in the five where those were compared, while another choice of orbitals often changes a share by 10 to 60% of itself."}, "notes": ["Our DFT code projects the states on free atoms' orbitals, made orthogonal by Löwdin's method, and our own script averages over energy, so counts and shares are approximate.", "A shell's centre is the mean energy of the middle 80% of its filled states, over all its element's atoms, and its marks are the means around their 10% and 90% points. Its count includes its share of the bonds, so a formally empty shell has one too.", "What a shell has below the lowest energy that is counted, as in the 2s bands of N, O and F, is left out, so its count can be short.", "Energies are from the valence-band top, and states are counted down to −12 eV. A shell may have gaps between its marks, so its centre is a mean and needn't be a level. Weight in a distant band can pull a mark far out, and the centre too.", "The U lowers the filled states of the shell that it acts on and raises the empty ones, so these figures depend on its size.", "The shares of the highest filled and the lowest empty state are means over any states that are degenerate with them. Those within 0.3 eV can differ, since a flatter band nearby can outweigh that state.", "The rest of the states lies in shells that aren't named, such as most elements' outer s, or in no orbital, as between the atoms. Most metals' empty p shells aren't projected on, so their neighbours' counts and shares take in part of that weight.", "The d shell of La is wide enough to take in part of the neighbours' states, so its weight in the filled states can be too high.", "The f shell of La is empty in the free atom, so its count is mixed in from other states, and its weight in the filled states depends much on the projection.", "The remaining notes are on the crystal's structure and ground state.", "In our tests on oxides, the gap in r²SCAN with a U missed measured ones by 0.5 eV on average, and was about as often too wide as too narrow.", "r²SCAN+U can choose the wrong magnetic order, or give one to a crystal that really has none."], "caution": "The crystal's structure or ground state is in some doubt; see the notes after the results.", "values": {"filled_shells": {"La 5d": {"electrons_per_atom": 1.1, "centre_eV": -3.53, "lower_mark_eV": -5.6, "upper_mark_eV": -1.8}, "La 4f": {"electrons_per_atom": 0.2, "centre_eV": -2.54, "lower_mark_eV": -4.5, "upper_mark_eV": -1.2}, "Fe 3d": {"electrons_per_atom": 5.7, "centre_eV": -5.45, "lower_mark_eV": -7.0, "upper_mark_eV": -2.0}, "O 2p": {"electrons_per_atom": 4.7, "centre_eV": -2.93, "lower_mark_eV": -5.2, "upper_mark_eV": -1.3}}, "shares_within_0.3_eV_of_the_valence_band_top_percent": {"O 2p": 74, "Fe 3d": 21, "La 5d": 1, "the rest": 4}, "shares_within_0.3_eV_of_the_conduction_band_bottom_percent": {"O 2p": 56, "Fe 3d": 34, "La 5d": 4, "La 4f": 1, "the rest": 5}, "shares_of_the_highest_filled_state_percent": {"O 2p": 78, "Fe 3d": 19, "the rest": 2}, "shares_of_the_lowest_empty_state_percent": {"O 2p": 53, "Fe 3d": 34, "La 5d": 8, "the rest": 5}, "other_spins_edge_below_the_valence_band_top_eV": 1.05, "other_spins_edge_above_the_conduction_band_bottom_eV": 1.01, "top_and_bottom_have_opposite_spins": false}, "structure": {"origin_choice": 2, "cell": {"a": 7.383, "c": 6.618}, "sites": [["La", "4a", 0, 0.75, 0.125], ["Fe", "4b", 0, 0.25, 0.375], ["O", "16h", 0, 0.0792, 0.1995]], "relaxed_in": "r²SCAN+U (U = 2.5 eV on Fe)", "starting_structure": "a calculated one from the Alexandria database"}, "ground_state": {"method": "r²SCAN+U", "program": "our DFT code", "energy_above_hull_meV_per_atom": 204, "magnetic_order": "ferromagnetic", "kind_of_order_is_decided_in_this_method": false}, "notes_on_the_results": {"notes": ["The remaining notes are on the crystal's structure and ground state.", "The magnetic order is undecided, since the lowest states are too close to rank with confidence.", "The gap depends on the order: in r²SCAN+U and on the same k-points, another state, with opposed spins and no net moment, has a gap that is 0.37 eV wider.", "The electrons with a U may settle in several states, and this is the lowest that a search found in this cell."]}, "run_times": {"this_property": ["Our DFT code, r²SCAN+U single point with density of states (12 atoms, 6×6×6 k-mesh, 11×11×11 k-mesh for the density of states, spin-polarised): 30 s on 16 vCPUs (AMD EPYC)."]}}